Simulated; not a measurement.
{"title": "HBr splitting its H–Br bond, from starts over Ti and O, on bare anatase TiO₂(001)", "sort": "an etchant's dissociation", "process": "chemical etching, by neutral molecules or atoms in a vacuum, with no ions, light or solvent", "equation": "the surface + HBr(g) → Br (on 1 Ti) + H (on 1 O), with the surface's Ti91–O101 parted", "notation": "A star marks an atom that is bound to the rest of the solid, a dot a dangling bond, and (g) one molecule or atom in the gas.", "surface": "bare anatase TiO₂(001).", "molecules": ["HBr, hydrogen bromide"], "series": [{"series": "A molecule parts over two of the surface's atoms (the proton's relay: none; the surface: bare anatase TiO₂(001); the atoms to which its halves are drawn: Ti and O)", "what_changes": "the etchant", "here": "HBr"}, {"series": "A molecule parts over two of the surface's atoms (the etchant: HBr; the proton's relay: none; the atoms to which its halves are drawn: a cation and O)", "what_changes": "the surface and its site", "here": "bare anatase TiO₂(001); Ti and O"}, {"series": "A molecule parts over two of the surface's atoms (the etchant: HBr; the proton's relay: none; the surface: bare anatase TiO₂(001); the atoms to which its halves are drawn: Ti and O; the earlier steps' gas: HBr)", "what_changes": "the number of earlier steps on that atom", "here": "0"}], "method": {"slab": "The slab was cut from the bulk crystal, with 4 trilayers, of which the lowest 2 are held. Its back is bare and relaxed. For this record DFT relaxed all but the 54 held atoms of the slab's 108 (Ti₃₆O₇₂), in a periodic cell of 11.33 by 11.33 Å at 90° (1.28 nm²) that is 25 Å high.", "dft": "Plane-wave PAW DFT, with a cutoff of 540 eV (around which the plane waves fade out), a 2×2 mesh of k-points shifted from Γ by 0.5 and 0.5 of a step, Gaussian smearing of 0.01 eV and a dipole correction. Each gas is one molecule in a box, at the same cutoff. Structures were converged on r²SCAN+rVV10's own forces, to 0.03 eV/Å unless a doubt says otherwise, by our optimiser, in which a learned potential only chooses the next point. Each energy is then a single point with a search for lower electronic states, magnetic ones included. The values in HSE06-D3(BJ), rev-vdW-DF2, RPBE and ωB97M-V are such single points on r²SCAN+rVV10's structures, and not those methods' own minima or saddles. RPBE has no dispersion term, so can put a state that dispersion binds, as it does a large adsorbed molecule, far too high.", "search": "Paths were searched with the potential PET-MAD (PET-MAD-S 1.6, learned from r²SCAN without spin), with D3(BJ) added. From 2 choices of reacting atoms it relaxed 80 poses with the bonds half made, tried to climb from 16 of them to saddles, and drove the bonds from 10 other starts, and found 10 paths, repeats included. One of the lowest paths was then tried in DFT. A lower path, or another reaction altogether, may exist. Any barrier between the gas and the path's start wasn't searched for in DFT. Beside those counts, a second search from 40 new starts, with another learned potential, offered DFT one further path.", "zero_point_terms": "They are harmonic, from the vibrations of 9 atoms at and around the reacting bonds, with all the others held."}, "known_errors": ["This sort of step hasn't been checked against measurements. Where 17 saddles from the same search were set against experiments, mostly for small molecules on silicon and metals, r²SCAN+rVV10's energy from the gas was off by 0.38 eV on average (70% of their mean size), and too low in 16.", "In a random 44 steps with a whole barrier, a harder search from another seed moved that by a mean 0.04 eV (3%), and lowered no highest saddle by over 0.05 eV, but in two it found only a barrier 0.3 or 0.5 eV (5 or 48%) higher. Of eight with a partial or stray path, it lowered one by 1.05 eV (75% of those barriers' mean). Of 11 with no barrier, it gave a saddle in one. ", "Energies are electronic ones, extrapolated to no smearing, with no zero-point, thermal or entropy terms and no spin–orbit coupling. They hold for this slab and coverage, and the slab's size wasn't varied for this case."], "doubts": ["This slab is the plain cut, which leaves out any reconstruction of the real clean face. An adsorbate can open its strained Ti–O–Ti bridges."], "reacting_bonds": {"mechanism_searched": "The molecule's Br is drawn towards Ti, but may end elsewhere. Its H is drawn towards O, but may end elsewhere.", "site_and_mechanism": "over two bonded atoms", "bonds_to_break": ["Br109–H110"], "pairs_that_the_search_drew_together": ["Ti91–Br109", "O101–H110"]}, "outcome": "No barrier was found along this path. DFT followed it downhill to the reacted state. It starts 0.21 eV below the reactants apart, with the gas's nearest atom 2.4 Å from one of the surface's.", "values": [{"quantity": "barrier from the path's start to its end", "definition": "No saddle was found, in r²SCAN+rVV10. The other methods didn't test that.", "eV": {"r²SCAN+rVV10": 0.0}}, {"quantity": "reaction energy", "definition": "The energy of the path's end less that of the reactants apart. It's negative where the step releases energy. The product is the minimum in which this path ends, and may not be the lowest.", "eV": {"r²SCAN+rVV10": -2.28, "HSE06-D3(BJ)": -2.5, "rev-vdW-DF2": -2.02, "RPBE": -1.69, "ωB97M-V": -2.2}, "agreement": "The slab's 4 methods with dispersion agree on the sign, and span 0.48 eV, or 21% of r²SCAN+rVV10's value. RPBE, without dispersion, has the same sign as r²SCAN+rVV10.", "zero_point_term_to_add_eV": {"r²SCAN+rVV10": 0.13}}], "notes": ["A separate search over sites and conformers found no product of this equation alone that lies more than 0.05 eV below this path's."], "states": {"about": "All of these are r²SCAN+rVV10's, unless a key names another method. An atom's number is its place in the cell, and a bonded neighbour is any atom within about 1.3 times the sum of the covalent radii, which at a saddle can be a mere contact. Energies count from the surface before the step, with any arriving gas far away. Stiff vibrations are the harmonic ones above 1300 cm⁻¹, of the atoms around the reacting bonds alone. A slab's gap and edges are those of the whole thin slab at its k-points, surface states and underside included, so they aren't the material's own. Those points omit Γ, so they can overstate even the slab's gap, and serve only to compare states. Where a molecule has no bound empty level, its LUMO is a state of its box. The dipole is the whole cell's, and is positive where its positive end is on top.", "in_order": [{"state": "the surface before the step", "is": "a minimum", "bonded_neighbours_Å": {"Ti91": "O100 1.74, O73 1.92, O88 1.94, O82 1.94, O101 2.19", "O101": "Ti92 1.74, Ti91 2.19"}, "bader_charges_e": {"Ti91": 2.29, "O101": -1.1}, "gap_eV": {"r²SCAN+rVV10": 2.63, "HSE06-D3(BJ)": 3.79}, "band_edges_from_the_vacuum_eV": {"r²SCAN+rVV10": {"highest_filled": -6.86, "lowest_empty": -4.22}, "HSE06-D3(BJ)": {"highest_filled": -7.54, "lowest_empty": -3.76}}, "dipole_e_Å": -0.01}, {"state": "the arriving gas", "is": "a molecule of HBr", "lengths_Å": {"Br109–H110": 1.42}, "stiff_vibrations_per_cm": [2637], "bonded_neighbours_Å": {"Br109": "H110 1.42", "H110": "Br109 1.42"}, "bader_charges_e": {"Br109": -0.13, "H110": 0.13}, "homo_lumo_gap_eV": {"r²SCAN+rVV10": 6.8, "HSE06-D3(BJ)": 7.31}}, {"state": "the path's start", "is": "no minimum, but the point from which DFT's free relaxation began, as the potential's search placed it", "energy_eV": -0.21, "lengths_Å": {"Br109–H110": 1.43, "Ti91–Br109": 4.28, "O101–H110": 2.43}}, {"state": "the path's end", "is": "a minimum", "energy_eV": -2.28, "lengths_Å": {"Br109–H110": 2.11, "Ti91–Br109": 2.45, "O101–H110": 0.98}, "stiff_vibrations_per_cm": [3372], "bonded_neighbours_Å": {"Ti91": "O100 1.73, O88 1.92, O82 1.92, O73 2.04, Br109 2.45", "O101": "H110 0.98, Ti92 1.75", "Br109": "Ti91 2.45", "H110": "O101 0.98"}, "bader_charges_e": {"Ti91": 2.23, "O101": -1.13, "Br109": -0.57, "H110": 0.61, "sum over the atoms from the gas": 0.04}, "gap_eV": {"r²SCAN+rVV10": 2.63, "HSE06-D3(BJ)": 3.73}, "dipole_e_Å": -0.4, "other_bonds_since_the_reactants": "Ti91–O101 parted"}]}, "structures": {"about": "Positions in Å of the reacting groups and the atoms that hold them, with the vacuum along +z. The minima and saddles are r²SCAN+rVV10's. The slab is periodic in its plane, so two bonded atoms may be printed a cell apart.", "the path's start": "O73 11.32 1.75 11.68; O82 13.20 2.04 13.24; O88 9.44 2.03 13.24; Ti91 11.32 1.78 13.61; Ti92 11.32 5.60 13.61; O100 11.32 0.12 14.13; O101 11.31 3.97 14.24; Br109 11.12 2.72 17.79; H110 11.11 3.55 16.63", "the path's end": "O73 11.32 1.66 11.68; O82 13.13 1.98 13.27; O88 9.51 1.98 13.27; Ti91 11.32 1.52 13.71; Ti92 11.32 6.10 13.73; O100 11.32 -0.16 14.15; O101 11.32 5.24 15.26; Br109 11.32 2.26 16.05; H110 11.32 4.32 15.59"}, "run_times": ["search for the step's paths with the learned potential PET-MAD and D3(BJ) (110 atoms): 675 s on 16 vCPUs (Intel Xeon).", "starts for a second search with the learned potential PET-MAD and D3(BJ) (110 atoms): 279 s on 8 vCPUs (Intel Xeon).", "searches for saddles and their ends with a learned potential, and not DFT (110 atoms): 35 s on one shared H100.", "single points on a second search's paths with the learned potential PET-MAD and D3(BJ) (110 atoms): 80 s on 4 vCPUs (AMD EPYC).", "r²SCAN+rVV10 relaxation, with the learned potential PET-MAD choosing the steps, 3 runs (108 to 110 atoms): 98 to 299 s each on 16 vCPUs (Intel Xeon).", "r²SCAN+rVV10 single point, with a search for lower electronic states, 5 runs (108 to 110 atoms): 146 to 382 s each on 16 vCPUs (AMD EPYC, Intel Xeon 6975P-C).", "r²SCAN+rVV10 relaxation of a molecule in the DFT code, with the learned potential PET-MAD choosing the steps (2 atoms): 13 s on 8 vCPUs (AMD EPYC).", "r²SCAN+rVV10 single point of a molecule in the DFT code, with a search for lower electronic states (2 atoms): 16 s on 8 vCPUs (AMD EPYC).", "r²SCAN+rVV10 search for saddles and their ends in the DFT code, with the learned potential PET-MAD choosing the steps (110 atoms): 379 s on 16 vCPUs (Intel Xeon).", "search for the lowest product with the learned potential PET-MAD and D3(BJ) (110 atoms): 565 s on 16 vCPUs (Intel Xeon).", "rev-vdW-DF2 single point of a molecule in the DFT code, with a search for lower electronic states (2 atoms): 11 s on 8 vCPUs (AMD EPYC).", "RPBE single point of a molecule in the DFT code, with a search for lower electronic states (2 atoms): 6 s on 8 vCPUs (AMD EPYC).", "HSE06-D3(BJ) single point of a molecule in the DFT code, with a search for lower electronic states (2 atoms): 13 s on 8 vCPUs (AMD EPYC).", "ωB97M-V single point of a molecule in the DFT code, with a search for lower electronic states (2 atoms): 33 s on 8 vCPUs (AMD EPYC).", "rev-vdW-DF2 single point, with a search for lower electronic states, 2 runs (108 to 110 atoms): 167 to 179 s each on 16 vCPUs (Intel Xeon, Intel Xeon 6975P-C).", "RPBE single point, with a search for lower electronic states, 2 runs (108 to 110 atoms): 101 to 175 s each on 16 vCPUs (AMD EPYC, Intel Xeon).", "HSE06-D3(BJ) single point, with a search for lower electronic states (108 atoms): 1,900 s on 16 vCPUs (Intel Xeon).", "ωB97M-V single point, with a search for lower electronic states, 2 runs (108 to 110 atoms): 75 to 78 s each on one H100.", "HSE06-D3(BJ) single point, with a search for lower electronic states (110 atoms): 33 s on one H100.", "r²SCAN+rVV10 force constants by finite differences in the DFT code, 2 runs (108 to 110 atoms): 1,104 to 1,170 s each on 16 vCPUs (Intel Xeon, Intel Xeon 6975P-C).", "r²SCAN+rVV10 force constants by finite differences in the DFT code (2 atoms): 20 s on 8 vCPUs (AMD EPYC)."]}